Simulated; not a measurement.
{"formula": "CsCaMnCl6", "space_group": "C2", "property": "electric field gradients and quadrupole couplings", "method": {"name": "r²SCAN+U+rVV10 (U = 1.7 eV on Mn)", "program": "dft", "known_error": "In our tests on 74 crystals, none a known magnet or with a U, 83 quadrupole couplings lay typically 10% from the measured ones, but small ones can be far off, and in four salts with nearly degenerate d orbitals Fe's Mössbauer splittings were mostly 1.6 to 3 times too large."}, "notes": ["The gradients are for atoms at rest. Vzz is the tensor's principal value of largest size. A coupling is the size of eQVzz/h, for the isotope's tabulated quadrupole moment Q (Stone, IAEA, INDC(NDS)-0833, 2021). A site's number counts its element's sites in the structure's order.", "The gradients are those of the magnetic state, whose order, uneven filling of the orbitals or slight distortion can give a site a gradient or an asymmetry that the structure's symmetry forbids. Where it makes a site's atoms differ, the largest is given. An NQR line leaves out the hyperfine field of that order, which would split it.", "The remaining notes are on the crystal's structure and ground state.", "In our tests on five chlorides and bromides, the gap in r²SCAN with a U was up to 1.5 eV too narrow.", "r²SCAN+U+rVV10 can choose the wrong magnetic order, or give one to a crystal that really has none."], "caution": "The crystal's structure or ground state is in some doubt; see the notes after the results.", "values": {"sites": {"Cs": {"Vzz_1e21_V_per_m2": -6.03, "asymmetry": 0.16, "isotope": "133Cs", "quadrupole_coupling_size_MHz": 0.5, "highest_NQR_line_MHz": 0.107}, "Ca": {"Vzz_1e21_V_per_m2": -1.85, "asymmetry": 0.68, "isotope": "43Ca", "quadrupole_coupling_size_MHz": 1.83, "highest_NQR_line_MHz": 0.372}, "Mn": {"Vzz_1e21_V_per_m2": -3.63, "asymmetry": 0.12, "isotope": "55Mn", "quadrupole_coupling_size_MHz": 29.0, "highest_NQR_line_MHz": 8.67}, "Cl1": {"Vzz_1e21_V_per_m2": 15.1, "asymmetry": 0.22, "Vzz_axis": "towards a neighbouring Mn", "isotope": "35Cl", "quadrupole_coupling_size_MHz": 29.8, "highest_NQR_line_MHz": 15.0}, "Cl2": {"Vzz_1e21_V_per_m2": 14.5, "asymmetry": 0.38, "Vzz_axis": "towards a neighbouring Mn", "isotope": "35Cl", "quadrupole_coupling_size_MHz": 28.6, "highest_NQR_line_MHz": 14.6}, "Cl3": {"Vzz_1e21_V_per_m2": 5.0, "asymmetry": 0.58, "Vzz_axis": "towards a neighbouring Mn", "isotope": "35Cl", "quadrupole_coupling_size_MHz": 9.89, "highest_NQR_line_MHz": 5.22}}}, "structure": {"cell": {"a": 6.959, "b": 11.014, "c": 7.641, "beta": 93.46}, "sites": [["Cs", "2a", 0, 0, 0], ["Ca", "2b", 0, 0.6735, 0.5], ["Mn", "2b", 0, 0.3213, 0.5], ["Cl", "4c", 0.1437, 0.4709, 0.6747], ["Cl", "4c", 0.165, 0.176, 0.6712], ["Cl", "4c", 0.2207, 0.8103, 0.7154]], "relaxed_in": "r²SCAN+U+rVV10 (U = 1.7 eV on Mn)", "starting_structure": "a calculated one from the Alexandria database"}, "ground_state": {"method": "r²SCAN+U+rVV10", "program": "dft", "energy_above_hull_meV_per_atom": 71, "magnetic_order": "ferromagnetic", "kind_of_order_is_decided_in_this_method": false}, "notes_on_the_results": {"notes": ["By Löwdin's projections, Cl1's p orbital along the axis of Vzz holds 1.66 electrons, and the two across it 1.90 each on average; Cl2's p orbital along the axis of Vzz holds 1.68 electrons, and the two across it 1.90 each on average; Cl3's p orbital along the axis of Vzz holds 1.82 electrons, and the two across it 1.88 each on average. These counts move charge from anions to cations, so they compare only between sites with like neighbours, and to about 0.03 electron. In our tests such counts followed large changes of a gradient, but not always those of about 10%.", "The remaining notes are on the crystal's structure and ground state.", "The magnetic order is undecided, since the lowest states are too close to rank with confidence.", "The gap depends on the order: in r²SCAN+U+rVV10 and on the same k-points, another state, with opposed spins and no net moment, has a gap that is 0.06 eV wider.", "The electrons with a U may settle in several states, and this is the lowest that a search found in this cell."]}, "run_times": {"this_property": ["r²SCAN+U+rVV10 single point with electric field gradients (9 atoms, 196 k-points, spin-polarised): 21 s on 16 vCPUs (AMD EPYC).", "r²SCAN+U+rVV10 single point (9 atoms, 196 k-points, spin-polarised): 54 s on 16 vCPUs (Intel Xeon).", "Together these used 20 vCPU-minutes."]}}